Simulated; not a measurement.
{"formula": "Mn2Ga3", "space_group": "P-3m1", "property": "relaxed structure and formation energy", "method": {"name": "r²SCAN", "program": "dft", "known_error": "On magnetic metals in our tests, it missed measured formation enthalpies by 0.08 eV per atom and volumes by 2% on average. Its competing phases and elements may have used any of our builds. Put on one zero, their energies agreed within 0.13 meV per atom in nine of ten, but about one magnetic run in fifty ended in another state."}, "notes": ["A learned potential took the relaxation's first steps, and DFT finished it. No distortion of lower symmetry was looked for, except any that an order of spins or orbitals brings, so the crystal may be unstable against one.", "The hull is built from a list of measured and predicted phases of these elements, in the same method. Most of those were relaxed by a learned potential and then loosely by DFT, which in a few left the potential's cell as it was.", "In our tests the cohesive energies of 22 transition metals missed by 0.4 eV per atom on average, and a compound carries its elements' errors in proportion.", "The states at the Fermi level are averaged over about 0.1 eV.", "A label such as Ga1 counts that element's sites, in the structure's order.", "The formation energy is relative to antiferromagnetic δ-Mn (lower in r²SCAN than its usual form) and α-Ga.", "r²SCAN can give a metal moments that are too large, or that the real one lacks, and can choose the wrong order.", "r²SCAN's large moments on Mn made several metals' volumes over 5% too large in our tests."], "caution": "Some of these results are doubtful; see the notes after them.", "structure": {"cell": {"a": 4.24, "c": 5.128}, "sites": [["Mn", "2d", "1/3", "2/3", 0.1396], ["Ga", "1a", 0, 0, 0], ["Ga", "2d", "1/3", "2/3", 0.6329]], "relaxed_in": "r²SCAN", "before_relaxation": {"source": "a calculated one from the Alexandria database", "space_group": "P-3m1", "cell": {"a": 4.185, "c": 5.079}, "sites": [["Mn", "2d", "1/3", "2/3", 0.1295], ["Ga", "1a", 0, 0, 0], ["Ga", "2d", "1/3", "2/3", 0.6299]]}}, "values": {"formation_energy_eV_per_atom": -0.15, "energy_above_hull_meV_per_atom": 53, "cohesive_energy_eV_per_atom": 3.15, "band_gap_eV": 0.0, "states_at_fermi_level_per_eV_per_atom": 0.34, "unenhanced_sommerfeld_coefficient_mJ_per_K2_per_mol_of_atoms": 0.81, "density_g_per_cm3": 6.63, "volume_Å3_per_atom": 15.97, "magnetic_order": "ferromagnetic", "kind_of_order_is_decided_in_this_method": false, "net_moment_μB_per_formula_unit": 6.59, "dimensions_of_bonding": 3, "is_polar": false, "nearest_neighbours_Å": {"Mn–Ga": 2.53}, "neighbours": {"Mn": "8 Ga at 2.53 to 2.71 Å and 3 Mn at 2.84 Å", "Ga1": "6 Mn at 2.55 Å and 6 Ga at 3.09 Å", "Ga2": "5 Mn (1 at 2.53, 1 at 2.60 and 3 at 2.71 Å) and 6 Ga (3 at 2.80 and 3 at 3.09 Å)"}, "lowest_mixture_of_other_formulas": [{"formula": "MnGa", "space_group": "P4/mmm", "share_of_atoms": 0.667, "formation_energy_eV_per_atom": -0.236, "structure_is_from": "the Materials Project"}, {"formula": "MnGa4", "space_group": "Im-3m", "share_of_atoms": 0.333, "formation_energy_eV_per_atom": -0.14, "structure_is_from": "the Materials Project"}], "energy_above_that_mixture_meV_per_atom": 53}, "notes_on_the_results": {"notes": ["Learned potentials relaxed some other structures of this formula and put them higher, and DFT didn't calculate them, so one may still be lower. The nearest is in space group P4_132, and is estimated to lie about 55 meV per atom higher.", "The relaxed crystal is itself among the listed phases, one built by analogy with a form of Ni₂Ga₃.", "The magnetic order is undecided, since the lowest states are too close to rank with confidence."]}, "run_times": {"relaxation_and_ground_state": ["The learned potential PET-OMat, first guess at the structure, which DFT may not use (5 atoms): 7 s on 4 vCPUs (AMD EPYC).", "r²SCAN single point, 8 runs (spin-polarised): from 5 s (5 atoms, 486 k-points, light settings) to 18 s (5 atoms, 1,152 k-points) on 4 vCPUs (AMD EPYC), summing to 82 s.", "r²SCAN single point, 6 runs (spin-polarised): from 5 s (10 atoms, 288 k-points, light settings) to 13 s (20 atoms, 144 k-points, light settings) on 16 vCPUs (AMD EPYC), summing to 49 s.", "r²SCAN relaxation, 4 runs (spin-polarised): from 6 s (5 atoms, 486 k-points, 6 steps) to 19 s (10 atoms, 240 k-points, 7 steps) on 16 vCPUs (AMD EPYC), summing to 53 s.", "r²SCAN single point with band energies (5 atoms, 1,152 k-points, bands at 330 k-points, spin-polarised): 12 s on 16 vCPUs (AMD EPYC).", "Together these used 36 vCPU-minutes."]}}